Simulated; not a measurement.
{"property": "core-level binding energies and their shifts (XPS)", "surface": "amorphous SiO₂ with 4.1 F per nm²", "species": "imidazole (imidazole), adsorbed whole. 1 of its N is bonded to 1 Si of the surface. It donates 1 hydrogen bond.", "structure_from": "r²SCAN+rVV10 in our DFT code relaxed it, after a search with a learned potential. It's the lowest structure found in which the adsorbate stays whole, and its reactions, which may lead lower, weren't searched for. In that functional it lies at -1.17 eV from the clean slab and the free adsorbate.", "series": ["Core levels after adsorption of aromatic rings on amorphous SiO₂ with 4.1 F per nm², changing the ring", "Core levels after adsorption of imidazole on amorphous SiO₂, changing how the surface is ended"], "slab": "The slab was cut from a glass that the learned potential PET-MAD-S 1.6 quenched from the melt, and that r²SCAN+rVV10 relaxed to zero stress. Its lower part is held, and the cut bonds there are capped with H or OH. That potential chose which silanols to condense, and annealed the top, and r²SCAN+rVV10 then chose among several forms. F took the place of every silanol's OH, and one Si bears two. Here its cell has 54 O, 29 Si, 10 H, 6 F, 3 C and 2 N in all, on 1.45 nm², which makes 0.69 of the added species per nm². This is one patch of 1.5 nm² of one glass, whose sites differ from each other and from other patches'. It has strained small rings, and hollows about 5 Å deep. Its highest filled level lies at its back. The clean face is metastable, as a rearranged form of a slab of 95 atoms lies about 1.6 eV lower in r²SCAN+rVV10.", "definition": "A binding energy is the energy that takes one electron out of that atom's core shell, with the other electrons relaxed and the nuclei held, as in the main line of an X-ray photoelectron spectrum (XPS). It counts from the clean face's vacuum level, with the substrate's own lines held where they are on the clean face, as spectra are aligned in practice. A measured spectrum counts from the sample's Fermi level, and so lies several eV lower, so it's the distances between the lines here, the substrate's included, that compare with one. A shift is this line less the other, so that a positive one is a higher binding energy. Its initial-state part is the change in the depth of the shell's Kohn–Sham level without a hole, and its final-state part is the rest, which is negative where the hole is better screened. Satellites, multiplets and vibrations are left out.", "method": "Plane-wave PAW DFT in VASP 6.6.1, in r²SCAN, HSE06 and PBEsol, all on that one structure, with a cutoff of 450 eV, real-space projectors, Gaussian smearing of 0.05 eV, the Γ point, and the Coulomb kernel cut off across the vacuum. The PAW files are O, Si_GW, H, F, C and N_GW. Each energy is the difference of two self-consistent total energies, with and without the hole (ΔSCF). The hole is spherical and has no spin, and the rest of the core is frozen. The runs have no spin. The electron leaves the slab. Our own classical correction turns the thin slab, with a hole in every cell, into a thick solid with one hole. It treats the hole as a charge in a layered dielectric (after Komsa and Pasquarello, Phys. Rev. Lett. 110, 095505, 2013), whose permittivity is the slab's own answer to a field in r²SCAN. With a hole the bands' fillings are held, with few or no empty bands, so VASP's warnings of too few bands and of their order are expected. The energy is minimised until a step gains under 3 meV, or for at most 16 steps (twice, if those still gain over 30), in PBEsol from the ground state's orbitals, and then in each other functional from the last one's. That aims at the state which grows out of the ground state, though where the hole pulls an empty level down, electrons can drift into it. Charges are Bader's, from critic2, and count the hole's own. They're only a rough guide to a shift, since a hole makes its atom's basin swell, and the border between two atoms of one element moves easily. So a species' gain of Bader electrons overstates what the hole draws from the slab, most of all where its atom is bonded to the surface. A bond here is a distance within about 0.4 Å of the sum of two covalent radii.", "scale": "The calculation gives only differences, so each functional is made to match one measured line of each element, which no shift depends on: N 1s at 405.52 eV in NH3 gas (as given by Jana and Herbert, 2023); C 1s at 290.84 eV in CH4 gas (as given by Wang and Chong, 2025); Si 2p3/2 at 107.1 eV in SiH4 gas (our estimate from the 107.3 eV that Ozaki et al., 2016 give for Si 2p, which we take for the doublet's centre); O 1s at 539.9 eV in H2O gas (as given by Ozaki et al., 2016).", "known_errors": "Our lab check was on OH, water and small molecules on oxides, half of them on TiO₂. r²SCAN missed 14 measured shifts between two lines of one element in one sample by 0.30 eV on average, or 11% of their mean size (HSE06 by 0.31 eV and PBEsol by 0.29 eV), and by 1.1 at most, and had the right sign in 14 of the 14 of 0.2 eV or more. It missed 4 distances between lines of unlike elements by 0.34 eV on average, or 0.16% (HSE06 by 0.26 eV and PBEsol by 0.53 eV), and by 0.5 at most. That met our own marks. It had no case like this one, with such a species on this sort of substrate, so these values' errors may be larger. On the molecules by which we chose the PAW files, r²SCAN's shifts differed on average from those of all-electron PySCF, whose whole core relaxes, by 0.04 eV for N (1%; 8 molecules; 0.02 eV in the final-state part alone), 0.05 eV for C (1%; 10 molecules; 0.03 eV in the final-state part alone), 0.18 eV for Si (7%; 6 molecules; 0.11 eV in the final-state part alone) and 0.03 eV for O (2%; 8 molecules; 0.05 eV in the final-state part alone). In tests on a few insulators and semiconductors, a line moved by 0.03 eV on average and 0.16 at most with the holes twice as far apart, at the same coverage (21 holes, in PBEsol); by 0.03 eV on average and 0.10 at most with a thicker slab (9 holes, in PBEsol); by 0.01 eV on average and 0.08 at most with a finer k-mesh (15 holes, in PBEsol); by 0.03 eV on average and 0.13 at most with a cutoff of 600 eV and exact projectors (9 holes, in r²SCAN). Between our thin slabs of one compound, the distance of the substrate's own lines from each other varies by up to about 0.4 eV (0.7 in SrTiO₃). No shift of a surface species from a free molecule was checked against measurements, and such a one also has the error of the face's vacuum level. The lines are for this coverage, and include the field of the species in the other cells. In three PBEsol tests outside metals, a quarter of the coverage moved a line by 0.14 to 0.37 eV, or 14 to 27% of the species' change to the vacuum level. A line also depends on its structure: bonds 0.02 Å shorter moved one molecule's Hf 4f by 0.22 eV.", "substrate": {"about": "Its own lines are of a hole on one atom near the clean slab's middle, which is only 5 Å under its outermost atoms, moved by their initial-state shifts to the mean of that element's atoms there.", "binding_energy_eV": {"Si 2p3/2": {"r²SCAN": 109.51, "HSE06": 109.57, "PBEsol": 109.25}, "O 1s": {"r²SCAN": 538.8, "HSE06": 538.8, "PBEsol": 538.77}}, "standard_deviation_of_those_atoms'_levels_in_r²SCAN_eV": {"Si": 0.17, "O": 0.17}, "electronic_permittivity_in_the_slab's_middle_in_r²SCAN": 2.3, "change_of_the_vacuum_level_from_the_clean_face's_in_r²SCAN_eV": -0.62}, "lines": [{"line": "N 1s", "atom": "N1", "which_is": "N in imidazole, bonded to 2 C, and to Si of the surface", "atoms_like_it_with_itself": 1, "bond_lengths_ang": {"C": [1.33, 1.38], "surface Si": [1.89]}, "height_over_the_clean_face's_outermost_heavy_atom_ang": -2.0, "binding_energy_eV": {"r²SCAN": 406.7, "HSE06": 406.78, "PBEsol": 406.72}, "shifts": [{"from": "free imidazole's N bonded to 2 C", "eV": {"r²SCAN": 2.37, "HSE06": 2.39, "PBEsol": 2.28}, "initial-state_part_in_r²SCAN_eV": 3.47, "final-state_part_in_r²SCAN_eV": -1.1}], "in_r²SCAN": {"bader_charge_without_and_with_the_hole_e": [-1.5, -1.28], "species'_gain_of_bader_electrons_with_the_hole": 0.16, "correction_for_the_hole's_images_already_included_eV": 2.15}}, {"line": "C 1s", "atom": "C2", "which_is": "C in imidazole, bonded to H and 2 N", "atoms_like_it_with_itself": 1, "bond_lengths_ang": {"H": [1.07], "N": [1.33, 1.33]}, "height_over_the_clean_face's_outermost_heavy_atom_ang": -2.1, "binding_energy_eV": {"r²SCAN": 293.35, "HSE06": 293.48, "PBEsol": 293.26}, "shifts": [{"from": "free imidazole's C bonded to H and 2 N", "eV": {"r²SCAN": 1.43, "HSE06": 1.48, "PBEsol": 1.31}, "initial-state_part_in_r²SCAN_eV": 2.49, "final-state_part_in_r²SCAN_eV": -1.06}], "in_r²SCAN": {"bader_charge_without_and_with_the_hole_e": [1.14, -0.16], "species'_gain_of_bader_electrons_with_the_hole": 0.14, "correction_for_the_hole's_images_already_included_eV": 2.17}}, {"line": "N 1s", "atom": "N3", "which_is": "N in imidazole, bonded to H and 2 C", "atoms_like_it_with_itself": 1, "bond_lengths_ang": {"H": [1.01], "C": [1.33, 1.37]}, "hydrogen_bonds": ["donated to F, 2.02 Å from the H"], "height_over_the_clean_face's_outermost_heavy_atom_ang": -1.2, "binding_energy_eV": {"r²SCAN": 407.82, "HSE06": 407.88, "PBEsol": 407.76}, "shifts": [{"from": "free imidazole's N bonded to H and 2 C", "eV": {"r²SCAN": 1.09, "HSE06": 1.12, "PBEsol": 0.96}, "initial-state_part_in_r²SCAN_eV": 2.03, "final-state_part_in_r²SCAN_eV": -0.94}], "in_r²SCAN": {"bader_charge_without_and_with_the_hole_e": [-1.36, -1.27], "species'_gain_of_bader_electrons_with_the_hole": 0.13, "correction_for_the_hole's_images_already_included_eV": 2.19}}, {"line": "C 1s", "atom": "C4", "which_is": "C in imidazole, bonded to H, C and N", "atoms_like_it_with_itself": 2, "bond_lengths_ang": {"H": [1.07], "C": [1.36], "N": [1.38]}, "height_over_the_clean_face's_outermost_heavy_atom_ang": -1.0, "binding_energy_eV": {"r²SCAN": 292.18, "HSE06": 292.24, "PBEsol": 292.16}, "shifts": [{"from": "free imidazole's C bonded to H, C and N (the one at 290.84 eV in r²SCAN, 1.37 and 1.37 Å from its heavy neighbours)", "eV": {"HSE06": 1.35, "PBEsol": 1.23}, "initial-state_part_in_r²SCAN_eV": 2.29, "final-state_part_in_r²SCAN_eV": -0.95}], "in_r²SCAN": {"bader_charge_without_and_with_the_hole_e": [0.36, -0.78], "species'_gain_of_bader_electrons_with_the_hole": 0.13, "range_of_the_like_atoms'_initial-state_shifts_from_this_one_eV": [0.0, 0.15], "correction_for_the_hole's_images_already_included_eV": 2.2}}, {"line": "Si 2p3/2", "atom": "Si5", "which_is": "surface Si bonded to 4 O, and to N of the species", "atoms_like_it_with_itself": 1, "bond_lengths_ang": {"O": [1.67, 1.69, 1.7, 1.71], "species N": [1.89]}, "height_over_the_clean_face's_outermost_heavy_atom_ang": -3.0, "binding_energy_eV": {"r²SCAN": 109.22, "HSE06": 109.28, "PBEsol": 108.96}, "shifts": [{"from": "the substrate's own line", "eV": {"r²SCAN": -0.29, "HSE06": -0.29, "PBEsol": -0.29}, "initial-state_part_in_r²SCAN_eV": -0.03, "final-state_part_in_r²SCAN_eV": -0.26}], "in_r²SCAN": {"bader_charge_without_and_with_the_hole_e": [3.23, 3.4], "correction_for_the_hole's_images_already_included_eV": 2.08}}], "agreement_of_the_functionals": {"shifts_whose_sign_they_agree_on": 5, "shifts_whose_sign_they_disagree_on": 0, "their_mean_span": "0.12 eV, or 9% of the shifts' mean size"}, "clean_face's_top_atoms'_binding_energies_in_r²SCAN_eV": ["Si bonded to F and 3 O, 1.6 Å deep: 109.78", "Si bonded to 2 F and 2 O, 1.5 Å deep: 110.30", "Si bonded to 4 O, 2.1 Å deep: 109.64"], "structure": {"about": "In Å, with z along the outward normal. The atoms with lines are numbered, and the rest of the species and the slab's nearest atoms follow.", "cell_ang": [[12.048, 0.0, 0.0], [-0.184, 12.041, 0.0], [0.0, 0.0, 21.0]], "atoms": ["N1 0.00 0.00 0.00", "C2 0.90 -0.98 -0.11", "N3 1.87 -0.79 0.78", "C4 0.44 0.83 1.01", "Si5 -1.54 0.21 -1.07", "C 1.61 0.34 1.50", "H -0.09 1.71 1.32", "H 2.26 0.69 2.28", "H 2.68 -1.39 0.91", "H 0.84 -1.80 -0.81", "O -2.92 -0.09 -0.17", "O -1.48 0.66 -2.70", "O -1.35 -1.43 -1.48", "O -1.52 1.88 -0.71", "F 3.87 -2.74 1.83", "O -0.93 3.85 0.78", "F -7.52 0.10 1.52", "O 3.90 -2.92 -0.70", "Si -2.16 2.89 0.33", "O -2.85 1.99 1.51", "Si 4.15 -3.77 0.67", "Si -0.19 1.13 -3.51", "O 1.12 1.19 -2.51", "Si -3.59 0.60 1.11", "Si -1.84 -2.53 -2.52", "Si 0.24 4.49 -0.15", "O 0.94 3.41 -1.16", "O -1.20 -3.94 -2.00", "Si -6.40 -0.08 0.42", "O 1.24 -2.13 -4.09", "O -7.08 0.14 -1.01", "F -5.93 -1.59 0.52", "O 3.02 -4.91 0.78"]}, "run_times": ["the ground state of a slab in VASP, in PBEsol and then r²SCAN and then HSE06, with its answer to a field (104 atoms): 657 s on 16 vCPUs (AMD EPYC).", "a core hole of a slab in VASP, in PBEsol and then r²SCAN and then HSE06, 5 runs (104 atoms): 498 to 736 s each on 16 vCPUs (AMD EPYC, Intel Xeon)."]}